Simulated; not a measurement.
{"formula": "BaGa2Si2O8", "space_group": "C2/c", "property": "surface energy and band edges", "of": {"face": "(1 1 -1)", "termination": "GaSi, with 2 O at 0.20 Å beneath it as cut"}, "method": {"name": "r²SCAN on a slab, with HSE06 for the band edges that are marked so", "program": "dft", "known_error": "In our tests on ten faces, ionisation energies were on average 0.4 eV off in HSE06 and 0.8 in r²SCAN, and up to 1.1 and 1.7 too low (MgO), and seven faces' affinities 0.3 and 0.4 eV off on average, and up to 0.9 and 1.2; the surface energy is untested."}, "notes": ["The cut parts groups that share a corner in the crystal, and leaves the bridging O on only one of them. Such a face may bond again in a way that wasn't found, and lie much lower.", "The band edges are the crystal's own, and leave out the face's states in the gap.", "The cut breaks 7.1 Ba–O (2.63 to 3.22 Å), 1.8 Ga–O (1.83 Å) and 1.8 Si–O (1.63 Å) bonds per nm², for the two new faces together.", "The slab is bare and stoichiometric. A learned potential (PET-OMat) chose its cut and starting positions, from which r²SCAN relaxed it, with its middle held. A reconstruction may have been missed.", "The remaining notes are on the crystal's structure and ground state.", "A real form can lie above another if it is made at high pressure or temperature. DFT can also misrank two forms, as r²SCAN puts rutile above anatase, and hcp Co above bcc.", "The gap in r²SCAN is typically 20 to 30% too narrow, by our tests."], "caution": "Some of these results are doubtful; see the notes after them.", "values": {"surface_energy_J_per_m2": 1.01, "ionisation_energy_eV": 7.21, "electron_affinity_eV": 2.39, "ionisation_energy_hse06_eV": 8.04, "electron_affinity_hse06_eV": 2.04, "gap_at_face_eV": 3.39, "filled_surface_states_above_valence_top_eV": 1.42, "tensile_surface_stress_averaged_over_directions_N_per_m": -0.1, "outer_atoms_move_out_from_slab_middle_A": {"Ga": -0.86, "Si": -0.56}}, "structure": {"cell": {"a": 13.497, "b": 13.243, "c": 8.75, "beta": 100.86}, "sites": [["Ba", "8f", 0.1861, 0.2499, 0.2157], ["Ga", "8f", 0.0762, 0.1239, 0.534], ["Ga", "8f", 0.1301, 0.434, 0.886], ["Si", "8f", 0.0766, 0.3621, 0.5204], ["Si", "8f", 0.1444, 0.0706, 0.9046], ["O", "8f", 0.0447, 0.3676, 0.9917], ["O", "8f", 0.0604, 0.1172, 0.9967], ["O", "8f", 0.1072, 0.2496, 0.4689], ["O", "8f", 0.1159, 0.4308, 0.3894], ["O", "8f", 0.1353, 0.051, 0.3984], ["O", "8f", 0.1376, 0.3838, 0.6951], ["O", "8f", 0.1425, 0.1187, 0.7341], ["O", "8f", 0.2499, 0.1159, 0.0043]], "relaxed_in": "r²SCAN", "starting_structure": "a measured one from the Crystallography Open Database", "slab": {"atoms": 156, "thickness_A": 20.4, "surface_cell": {"a": 9.45, "b": 11.99, "gamma": 94.8}}}, "ground_state": {"method": "r²SCAN", "program": "dft", "energy_above_hull_meV_per_atom": 10, "magnetic_order": "none"}, "notes_on_the_results": {"notes": ["The face's states suggest that broken Si–O bonds are left dangling, and a face that rebonds can have a far lower energy and other band edges.", "Another cut of this face gives 0.87 J/m².", "The remaining notes are on the crystal's structure and ground state.", "The crystal lies 10 meV per atom above another structure of this formula, one built by analogy with a form of BaAl₂Si₂O₈, in space group P2_1/c."]}, "run_times": {"this_property": ["The learned potential PET-OMat, first guess at the structure, which DFT may not use (52 atoms): 12 s on 4 vCPUs (Intel Xeon).", "The learned potential PET-OMat, screening and relaxations of candidate slabs, 5 runs: from 4.8 min (at most 128 atoms, 1 face) to 18 min (at most 200 atoms, 4 faces) on 16 vCPUs (AMD EPYC), summing to 47 min.", "r²SCAN relaxation in a fixed cell, 7 runs (4 k-points, cell with vacuum): from 73 s (104 atoms, 10 steps) to 4.8 min (156 atoms, 22 steps) on 16 vCPUs (AMD EPYC), summing to 16 min.", "r²SCAN single point, 14 runs: from 13 s (52 atoms, 3×3×3 k-mesh) to 3.2 min (156 atoms, 9 k-points, cell with vacuum) on 16 vCPUs (AMD EPYC), summing to 16 min.", "r²SCAN single point with band energies, 4 runs: from 10 s (52 atoms, 12 k-points, bands at 1 k-point) to 5.9 min (156 atoms, 9 k-points, bands at 17 k-points, cell with vacuum) on 16 vCPUs (AMD EPYC), summing to 13 min.", "r²SCAN single point with band energies (52 atoms, 8 k-points, bands at 1 k-point): 26 s on 4 vCPUs (AMD EPYC).", "HSE06 single point (52 atoms, 8 k-points): 27 s on 32 vCPUs (AMD EPYC).", "HSE06 single point, 3 runs (104 atoms, 4 k-points, cell with vacuum): 3.2 to 4.6 min each on 16 vCPUs (AMD EPYC), summing to 12 min.", "Together these used 28 vCPU-hours.", "These runs were for 4 cuts of its faces together."]}}